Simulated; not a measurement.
{"material": "amorphous As₂₂Ga₂₀Se₃₆S₂₂", "nominal_atomic_percent": {"As": 22.0, "Ga": 20.0, "S": 22.0, "Se": 36.0}, "how_its_cells_were_made": "A learned potential (a NEP) cooled 6 melts of about 100 atoms (starting temperature 1200 K) at 0.7 K/ps, under 0.3 GPa, and another, PET-MAD, annealed them. VASP, in r²SCAN+rVV10 without spin, then relaxed each glass's atoms and volume at 0 K. The melts were cooled under a load, which was chosen to bring six trial glasses near their measured densities. So fast a quench leaves more disorder than a real glass has, and the composition may really crystallise or unmix.", "cell": "Number 3 of 6. One cell's values scatter about the glass's.", "atoms_in_the_cell": {"As": 22, "Ga": 20, "S": 22, "Se": 36}, "structure": {"method": "A learned potential's quench, last relaxed in r²SCAN+rVV10 by our DFT code.", "cubic_cell_side_angstrom": 14.05, "positions_angstrom": {"As": [[9.04, 2.59, 9.37], [8.29, 0.94, 12.45], [0.84, 10.55, 13.75], [9.9, 9.25, 7.81], [2.49, 8.76, 13.42], [5.42, 7.61, 6.38], [8.46, 6.94, 3.89], [13.74, 9.75, 2.74], [13.56, 5.6, 2.68], [7.82, 8.92, 11.94], [4.09, 2.19, 12.96], [13.6, 11.13, 6.26], [4.0, 5.54, 6.79], [4.27, 11.22, 6.67], [4.88, 0.74, 0.77], [2.54, 0.23, 1.37], [1.13, 2.18, 0.49], [0.13, 9.77, 10.76], [8.36, 4.17, 5.74], [2.24, 0.45, 5.2], [12.76, 7.84, 10.18], [8.65, 0.93, 4.54]], "Ga": [[11.37, 12.67, 0.27], [2.41, 1.82, 8.3], [8.21, 13.65, 1.58], [6.17, 8.17, 1.18], [11.61, 0.49, 10.95], [0.45, 4.54, 5.88], [6.35, 6.67, 10.15], [13.84, 6.21, 13.18], [2.8, 5.38, 10.15], [0.42, 12.72, 9.0], [5.73, 5.63, 13.08], [7.0, 11.25, 4.06], [11.06, 5.37, 7.49], [12.66, 7.82, 5.23], [10.57, 12.32, 4.1], [9.41, 10.07, 1.53], [13.4, 3.89, 9.93], [0.41, 13.39, 12.53], [5.95, 11.26, 0.32], [5.8, 3.27, 9.98]], "S": [[9.2, 10.47, 3.78], [5.82, 9.26, 13.14], [0.78, 5.11, 11.24], [11.61, 9.68, 6.23], [3.5, 3.22, 9.85], [12.97, 2.3, 11.75], [8.18, 11.69, 0.37], [1.41, 7.09, 0.41], [5.21, 6.16, 1.11], [10.2, 13.5, 12.44], [0.89, 1.65, 12.15], [12.23, 7.52, 12.33], [0.78, 10.47, 8.7], [3.65, 1.67, 6.42], [9.67, 13.47, 5.84], [7.36, 2.13, 5.9], [10.43, 3.55, 6.29], [2.16, 12.03, 12.68], [13.04, 12.77, 10.87], [4.4, 6.5, 11.44], [5.99, 3.41, 12.41], [6.7, 4.97, 8.81]], "Se": [[6.67, 11.15, 6.38], [10.62, 0.83, 8.87], [1.7, 10.74, 1.97], [6.85, 8.96, 9.75], [8.08, 1.76, 0.62], [11.59, 7.03, 3.29], [10.88, 9.36, 9.96], [0.73, 8.71, 4.57], [9.47, 2.9, 11.76], [2.48, 5.33, 4.93], [8.55, 7.77, 1.41], [7.91, 6.46, 12.13], [8.69, 4.62, 3.33], [12.7, 4.68, 0.64], [13.25, 6.34, 7.03], [2.65, 6.81, 8.3], [2.92, 1.73, 3.23], [9.32, 7.03, 7.19], [6.05, 6.66, 4.26], [13.46, 13.65, 0.59], [2.41, 13.85, 9.52], [6.94, 1.27, 9.51], [10.51, 13.86, 2.24], [3.7, 9.1, 5.65], [12.97, 11.95, 3.99], [5.37, 10.19, 2.45], [11.25, 4.83, 9.81], [3.31, 12.31, 4.7], [13.09, 13.27, 7.11], [2.88, 3.81, 0.16], [0.24, 2.88, 7.86], [11.42, 10.31, 0.37], [6.73, 13.62, 3.48], [13.29, 3.62, 4.02], [2.15, 8.55, 11.06], [5.27, 13.13, 13.11]]}}, "density": {"method": "The volume that VASP's r²SCAN+rVV10 gave after the learned potential's quench.", "known_error": "It was about 4% under the measured density in 32 chalcogenide glasses and films.", "g_per_cm3": 3.95}, "thermal_conductivity": {"method": "Calculated by the harmonic theory of Allen and Feldman, in r²SCAN+rVV10 without spin, by our plane-wave PAW DFT code. That relaxed the cell's atoms again at its volume, to 0.003 eV/Å, and found its force constants by perturbation theory, at 420 eV and Γ. They were interpolated to 4×4×4 wavevectors, with the long-ranged forces of the Born charges. A mode's diffusivity sums its couplings to the others by the heat flux, and we gave that sum's delta function a Gaussian's standard deviation of 0.48 meV, which is four spacings of the lower half of the modes. The modes have Bose–Einstein statistics, and the structure is frozen at every temperature. Anharmonicity, the long free paths of sound waves, any electrons' heat and a film's interfaces are left out.", "known_error": "It usually reads low, and it failed its check on changes. For about 35 chalcogenide glasses and films at room temperature, it gave a median of about 0.75 of the measured value, and 0.6 to 1.15 for eight in ten. Most bulk selenides read about 0.7, as did Ge₂Sb₂Te₅, the best-measured film, while one laboratory's films and two Te-rich glasses mostly read high. It followed the changes among bulk Ge–Ga–Se glasses, but among like tellurides it did worse than assuming none. Other temperatures are unchecked, and many such glasses soften or crystallise below 600 K.", "at_300_k_w_per_m_k": 0.183, "along_x_y_and_z_at_300_k_w_per_m_k": [0.159, 0.19, 0.2], "by_temperature_w_per_m_k": {"100 K": 0.157, "150 K": 0.171, "200 K": 0.177, "250 K": 0.181, "300 K": 0.183, "400 K": 0.185, "500 K": 0.186, "600 K": 0.186}}, "dielectric_response": {"method": "Perturbation theory in r²SCAN+rVV10 by our DFT code, on one shifted k-point, with the ions' part from the harmonic modes at Γ. One soft mode can dominate that part in a cell.", "known_error": "These weren't checked against measurements, and defect levels in a quenched cell's gap can inflate them. In 99 chalcogenide cells the electronic constant was a median 6% above that of a method in VASP, and the static one 9%.", "electronic_dielectric_constant": 6.68, "static_dielectric_constant": 10.3, "mean_born_charges_e": {"As": 1.68, "Ga": 2.51, "S": -1.7, "Se": -1.39}}, "run_times": ["r²SCAN+rVV10 relaxation, perturbation theory with a field and Allen–Feldman sums in our DFT code (100 atoms): 2,716 s on 16 vCPUs (AMD EPYC)."]}